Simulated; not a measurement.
{"formula": "Ba2CuCl6", "space_group": "P2_1/c", "property": "band gap", "method": {"name": "HSE06, without phonons or spin–orbit coupling", "program": "dft", "known_error": "In our tests on 44 magnetic insulators of 3d metals, HSE06 missed the measured gap, mostly an edge of absorption, by 0.7 eV on average, and was usually too wide."}, "notes": ["The least direct gap is taken within one spin.", "Excitations within a partly filled d shell can absorb light far below this gap.", "The remaining notes are on the crystal's structure and ground state.", "r²SCAN+rVV10 can choose the wrong magnetic order, or give one to a crystal that really has none."], "caution": "The crystal's structure or ground state is in some doubt; see the notes after the results.", "values": {"band_gap_eV": 2.88, "gap_type": "between opposite spins", "valence_top_at": "Γ", "conduction_bottom_at": "Γ", "least_direct_gap_eV": 2.98, "least_direct_gap_at": "Γ", "sizes_of_the_largest_moments_within_atomic_spheres_μB": {"Cu": 0.67}}, "structure": {"cell": {"a": 6.353, "b": 8.17, "c": 11.239, "beta": 123.06}, "sites": [["Ba", "4e", 0.2915, 0.1118, 0.7363], ["Cu", "2a", 0, 0, 0], ["Cl", "4e", 0.1593, 0.0127, 0.2378], ["Cl", "4e", 0.2233, 0.687, 0.0486], ["Cl", "4e", 0.3464, 0.1476, 0.037]], "relaxed_in": "r²SCAN+rVV10", "starting_structure": "a calculated one from the Alexandria database"}, "ground_state": {"method": "r²SCAN+rVV10", "program": "dft", "energy_above_hull_meV_per_atom": 11, "band_gap_eV": 1.16, "magnetic_order": "ferromagnetic", "kind_of_order_is_decided_in_this_method": false}, "notes_on_the_results": {"notes": ["The valence top is in the majority spin, and the conduction bottom in the other.", "The remaining notes are on the crystal's structure and ground state.", "The magnetic order is undecided, since the lowest states are too close to rank with confidence."]}, "run_times": {"this_property": ["HSE06 single point (18 atoms, 16 k-points, spin-polarised): 51 s on 16 vCPUs (Intel Xeon)."]}}